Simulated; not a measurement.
{"formula": "Fe(NH3)3F3", "space_group": "P2_1/c", "property": "effective masses", "method": {"name": "r²SCAN+U+rVV10 without spin–orbit coupling or phonons, as the bare bands' conductivity masses, averaged over each edge's carriers at 300 K", "program": "The DFT code and BoltzTraP2 26.3.1"}, "notes": ["A carrier's mass is the harmonic mean over directions.", "The distance to the next band is the least at one k-point, among the states within 0.1 eV of the edge.", "The moments are held in their order, which a real crystal may have lost at 300 K. Another order, even of nearly the same energy, can halve or double a heavy mass.", "Values are capped at 50 mₑ. A heavier mass is only rough, and the interpolation's noise can make it far too light.", "These masses can depend strongly on the U, and with the same U two codes differed by a quarter in one of our tests. Real carriers in such a crystal may hop as small polarons, which are left out.", "Coordinates of k are in the reciprocal axes of the conventional cell.", "The remaining notes are on the crystal's structure and ground state.", "In our tests on oxides, the gap in r²SCAN with a U missed measured ones by 0.5 eV on average, and was about as often too wide as too narrow.", "r²SCAN+U+rVV10 can choose the wrong magnetic order, or give one to a crystal that really has none."], "caution": "Some of these results are doubtful; see the notes after them.", "values": {"electron_mass_mₑ": "over 50", "electron_masses_by_direction_mₑ": {"along b": "over 50", "along a": "over 50", "normal to the ab plane": "over 50"}, "electron_density_of_states_mass_mₑ": 28, "effective_density_of_conduction_states_at_300_K_per_cm3": 3.6e+21, "conduction_bottom_at": "zone-boundary point k = (0, 0, 0.5)", "distance_to_the_next_conduction_band_of_its_spin_eV": 0.0, "hole_mass_mₑ": 5.4, "hole_masses_by_direction_mₑ": {"along b": 3.5, "along a": 3.6, "normal to the ab plane": "over 50"}, "hole_density_of_states_mass_mₑ": 6.6, "effective_density_of_valence_states_at_300_K_per_cm3": 4.2e+20, "valence_top_at": "zone-boundary point k = (0.5, 0, 0)", "distance_to_the_next_valence_band_of_its_spin_eV": 0.04}, "structure": {"cell": {"a": 7.245, "b": 9.496, "c": 10.463, "beta": 132.38}, "sites": [["Fe", "4e", 0.2257, 0.2471, 0.3531], ["N", "4e", 0.0701, 0.6593, 0.1705], ["N", "4e", 0.2113, 0.066, 0.2278], ["N", "4e", 0.4689, 0.6842, 0.6188], ["H", "4e", 0.0318, 0.6692, 0.0572], ["H", "4e", 0.0446, 0.0138, 0.1575], ["H", "4e", 0.0855, 0.5536, 0.1936], ["H", "4e", 0.2389, 0.706, 0.2662], ["H", "4e", 0.2366, 0.0882, 0.1449], ["H", "4e", 0.3191, 0.7498, 0.5365], ["H", "4e", 0.3462, 0.5051, 0.8167], ["H", "4e", 0.4118, 0.5853, 0.5665], ["H", "4e", 0.4894, 0.1807, 0.7663], ["F", "4e", 0.0077, 0.6564, 0.8652], ["F", "4e", 0.2494, 0.0844, 0.9684], ["F", "4e", 0.4625, 0.1604, 0.5775]], "relaxed_in": "r²SCAN+U+rVV10 (U = 2.5 eV on Fe)", "starting_structure": "a calculated one from the Materials Project"}, "ground_state": {"method": "r²SCAN+U+rVV10", "program": "dft", "energy_above_hull_meV_per_atom": 0, "magnetic_order": "antiferromagnetic"}, "notes_on_the_results": {"notes": ["Electrons, whose edge lies at the zone-boundary point k = (0, 0, 0.5): 56 mₑ along b, 400 along a and 4500 normal to the ab plane, with a harmonic mean of 150. Their density-of-states mass, with all bands and valleys, is 27.6 mₑ. At the edge's own wavevector, the next band of its spin lies 0.04 eV higher. Among the states within 0.1 eV of the edge, that vertical distance falls to zero.", "Holes, whose edge lies at the zone-boundary point k = (0.5, 0, 0): 3.53 mₑ along b, 3.65 along a and 1200 normal to the ab plane, with a harmonic mean of 5.38. Their density-of-states mass, with all bands and valleys, is 6.57 mₑ. At the edge's own wavevector, the next band of its spin lies 0.22 eV lower. Among the states within 0.1 eV of the edge, that vertical distance falls to about 0.04 eV.", "HSE06 puts the conduction bottom at Γ, so the electrons' masses may differ from these.", "The remaining notes are on the crystal's structure and ground state.", "The lowest calculated mixture of competing phases rests on the fitted energy of Fe, with which that metal's compounds are usually off by 0.1 eV for each of its atoms, and seldom by over 0.3. Alloys and other metal-rich compounds of Fe are left out in r²SCAN+U+rVV10, and one of them might lower the mixture."], "on_the_method": {"known_error": "We have no test on magnets or on crystals of molecules or on bands as narrow as its electrons' and holes', whose masses depend strongly on the functional and the U, and whose real carriers often hop as small polarons."}}, "run_times": {"this_property": ["r²SCAN+U+rVV10 single point with band energies, 6 runs (64 atoms, 72 k-points, spin-polarised): from 77 s (bands at 1 k-point) to 6.3 min (bands at 320 k-points) on 16 vCPUs, summing to 22 min.", "BoltzTraP2, band interpolation and Boltzmann transport (64 atoms, 16 bands, 310 irreducible k-points): 6 s on 4 vCPUs (AMD EPYC).", "Together these used 5.9 vCPU-hours."]}}